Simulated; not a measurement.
{"series": "Films of TaSi2 (C40) with diffuse faces", "what_changes": "the face and the current's direction", "about": "These values are gathered from the members' own records, and the series may have further members that aren't given here. A pair of members is compared in the methods that have both. The methods disagree on it if two put it in opposite orders, each by more than any stated margin, and it's otherwise too close to tell if one is within that margin. Signs are counted likewise. A percentage is null where the mean size is within the margin. Agreement between methods doesn't show that they're right.", "quantities": [{"quantity": "the resistivity at 10 nm and 295 K, in µΩ cm", "methods_and_checks": ["Plane-wave PAW DFT, on perfect crystals, each at its functional's own 0 K lattice. Each film or square line is a flawless single crystal at 295 K, with the bulk's bands, and with walls that are assumed to scatter every electron diffusely. Grain boundaries, liners, surface states and confinement are left out, so the narrowest widths only show that model's limit. It's solved in the relaxation-time approximation, in which each state takes the transport time of the nearest patch of the Fermi surface in the bulk's full Boltzmann solution for scattering by phonons. A mean is over 192 evenly spread orientations, as for long grains in series. This model passed its lab check on elemental metals' films. With diffuse faces the main method differed from 16 measured rises in resistivity of thin single-crystal films, of 6 elemental metals and nearly all from one laboratory, by 39% on average (12 too low), where our limit for passing is 50%, and gave about half of the one magnet's. It differed from 12 less certain values by a factor of 1.5 on average. An earlier study of this model missed a stricter limit on more films. Lines are unchecked. No compound has a firm check. The indices count a conventional cell whose a, b and c are 4.78, 4.78 and 6.56 Å."], "members": [{"member": "(0001), with the current along [11-20]", "r²SCAN": 43.7, "PBEsol": 46.3, "RPBE": 48.6, "r²SCAN with spin–orbit coupling": 45.5}, {"member": "(0001), with the current at right angles to [11-20]", "r²SCAN": 43.7, "PBEsol": 46.3, "RPBE": 48.6, "r²SCAN with spin–orbit coupling": 45.5}, {"member": "(10-10), with the current along [-12-10]", "r²SCAN": 44.7, "PBEsol": 47.3, "RPBE": 49.6, "r²SCAN with spin–orbit coupling": 47.1}, {"member": "(10-10), with the current at right angles to [-12-10]", "r²SCAN": 25.2, "PBEsol": 26.9, "RPBE": 29.0, "r²SCAN with spin–orbit coupling": 26.3}, {"member": "(11-20), with the current along [0001]", "r²SCAN": 25.4, "PBEsol": 27.0, "RPBE": 29.0, "r²SCAN with spin–orbit coupling": 26.4}, {"member": "(11-20), with the current at right angles to [0001]", "r²SCAN": 48.8, "PBEsol": 50.9, "RPBE": 53.7, "r²SCAN with spin–orbit coupling": 50.9}, {"member": "(10-11), with the current along [-12-10]", "r²SCAN": 45.6, "PBEsol": 48.1, "RPBE": 50.3, "r²SCAN with spin–orbit coupling": 47.7}, {"member": "(10-11), with the current at right angles to [-12-10]", "r²SCAN": 42.0, "PBEsol": 43.3, "RPBE": 46.3, "r²SCAN with spin–orbit coupling": 44.1}], "agreement": {"margin": 0.4, "all methods": {"on_each_member's_sign": {"agree": 8, "disagree": 0}, "on_each_pair's_order": {"agree": 26, "disagree": 0, "too_close_to_tell": 2}}, "PBEsol against r²SCAN": {"on_each_member's_sign": {"agree": 8, "disagree": 0}, "on_each_pair's_order": {"agree": 26, "disagree": 0, "too_close_to_tell": 2}, "mean_difference": 2.12, "mean_absolute_difference_as_percent_of_the_mean_size": 5.3, "mean_absolute_difference_in_changes_between_members_as_percent_of_their_mean_size": 6.3}, "RPBE against r²SCAN": {"on_each_member's_sign": {"agree": 8, "disagree": 0}, "on_each_pair's_order": {"agree": 26, "disagree": 0, "too_close_to_tell": 2}, "mean_difference": 4.5, "mean_absolute_difference_as_percent_of_the_mean_size": 11.3, "mean_absolute_difference_in_changes_between_members_as_percent_of_their_mean_size": 6.1}, "r²SCAN with spin–orbit coupling against r²SCAN": {"on_each_member's_sign": {"agree": 8, "disagree": 0}, "on_each_pair's_order": {"agree": 26, "disagree": 0, "too_close_to_tell": 2}, "mean_difference": 1.8, "mean_absolute_difference_as_percent_of_the_mean_size": 4.5, "mean_absolute_difference_in_changes_between_members_as_percent_of_their_mean_size": 5.8}}}]}